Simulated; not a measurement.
{"formula": "EuCuSn2", "space_group": "Cmcm", "property": "relaxed structure and formation energy", "method": {"name": "r²SCAN", "program": "dft", "known_error": "On alloys and other crystals with few anions or none in our tests, it missed measured formation enthalpies by 0.05 eV per atom and volumes by 1.5% on average. Its competing phases and elements may have used any of our builds. Put on one zero, their energies agreed within 0.13 meV per atom in nine of ten, but about one magnetic run in fifty ended in another state."}, "notes": ["A learned potential took the relaxation's first steps, and DFT finished it. No distortion of lower symmetry was looked for, except any that an order of spins or orbitals brings, so the crystal may be unstable against one.", "The values with spin–orbit coupling rest on a further run, with no atom moved and the spins started along c. All the others leave it out.", "The hull is built from a list of measured and predicted phases of these elements, in the same method. Most of those were relaxed by a learned potential and then loosely by DFT, which in a few left the potential's cell as it was.", "In our tests the cohesive energies of 22 transition metals missed by 0.4 eV per atom on average, and a compound carries its elements' errors in proportion.", "The states at the Fermi level are averaged over about 0.1 eV.", "A label such as Sn1 counts that element's sites, in the structure's order.", "Our list of phases has no other structure of this formula, so none was compared.", "So a metal's formation energy can be about 0.1 eV too high for each Sn atom, as our fit to measured intermetallics also finds, with a wide scatter. That changes its energy above the hull only where elemental Sn is a competing phase.", "r²SCAN can choose the wrong magnetic order in a metal."], "caution": "Some of these results are doubtful; see the notes after them.", "structure": {"cell": {"a": 4.503, "b": 19.188, "c": 4.522}, "sites": [["Eu", "4c", 0, 0.108, 0.25], ["Cu", "4c", 0, 0.3249, 0.25], ["Sn", "4c", 0, 0.4567, 0.25], ["Sn", "4c", 0, 0.7491, 0.25]], "relaxed_in": "r²SCAN", "before_relaxation": {"source": "a calculated one from the Materials Project", "space_group": "Cmcm", "cell": {"a": 4.517, "b": 19.22, "c": 4.51}, "sites": [["Eu", "4c", 0, 0.1079, 0.25], ["Cu", "4c", 0, 0.3251, 0.25], ["Sn", "4c", 0, 0.4567, 0.25], ["Sn", "4c", 0, 0.7493, 0.25]]}}, "values": {"formation_energy_eV_per_atom": -0.486, "energy_above_hull_meV_per_atom": 0, "cohesive_energy_eV_per_atom": 3.64, "band_gap_eV": 0.0, "states_at_fermi_level_per_eV_per_atom": 0.46, "unenhanced_sommerfeld_coefficient_mJ_per_K2_per_mol_of_atoms": 1.07, "density_g_per_cm3": 7.7, "volume_Å3_per_atom": 24.42, "magnetic_order": "antiferromagnetic", "kind_of_order_is_decided_in_this_method": true, "net_moment_μB_per_formula_unit": 0.0, "formation_energy_with_spin_orbit_eV_per_atom": -0.488, "band_gap_with_spin_orbit_eV": 0.0, "states_at_fermi_level_with_spin_orbit_per_eV_per_atom": 0.66, "dimensions_of_bonding": 3, "is_polar": false, "nearest_neighbours_Å": {"Cu–Sn": 2.53, "Eu–Sn": 3.42}, "neighbours": {"Eu": "10 Sn at 3.42 to 3.67 Å and 4 Cu at 3.44 Å", "Cu": "5 Sn (1 at 2.53, 2 at 2.67 and 2 at 2.68 Å) and 4 Eu at 3.44 Å", "Sn1": "1 Cu at 2.53 Å, 2 Sn at 2.81 Å and 6 Eu (4 at 3.42 and 2 at 3.67 Å)", "Sn2": "4 Cu (2 at 2.67 and 2 at 2.68 Å), 4 Sn at 3.19 Å and 4 Eu (2 at 3.52 and 2 at 3.55 Å) [distorted cuboctahedron]"}, "lowest_mixture_of_other_formulas": [{"formula": "EuCu2Sn2", "space_group": "C2/m", "share_of_atoms": 0.625, "formation_energy_eV_per_atom": -0.396, "structure_is_from": "the Materials Project"}, {"formula": "Eu3Sn5", "space_group": "Cmcm", "share_of_atoms": 0.25, "formation_energy_eV_per_atom": -0.672, "structure_is_from": "the Materials Project"}, {"formula": "EuSn3", "space_group": "Pm-3m", "share_of_atoms": 0.125, "formation_energy_eV_per_atom": -0.473, "structure_is_from": "the Materials Project"}], "energy_above_that_mixture_meV_per_atom": -12}, "notes_on_the_results": {"notes": ["The formation energy is relative to distorted bcc Eu (antiferromagnetic in r²SCAN), fcc Cu and grey Sn.", "The relaxed crystal is itself among the listed phases, one from the Materials Project, and the Materials Project or the COD lists a sample in its space group.", "Spin–orbit coupling's change in the states at the Fermi level is so large that it may come from a sharp peak in the density of states, and is then unreliable."]}, "run_times": {"relaxation_and_ground_state": ["r²SCAN single point, 5 runs (8 atoms, spin-polarised): from 14 s (48 k-points) to 40 s (280 k-points, light settings) on 4 vCPUs (AMD EPYC), summing to 2.3 min.", "r²SCAN single point, 9 runs (spin-polarised): from 17 s (16 atoms, 140 k-points, light settings) to 68 s (16 atoms, 288 k-points) on 16 vCPUs (AMD EPYC), summing to 4.0 min.", "r²SCAN relaxation (8 atoms, 216 k-points, spin-polarised, 6 steps): 20 s on 16 vCPUs (AMD EPYC).", "r²SCAN single point with band energies (16 atoms, 288 k-points, bands at 359 k-points, spin-polarised): 2.7 min on 16 vCPUs (AMD EPYC).", "r²SCAN single point with density of states (16 atoms, 48 k-points, 384-point k-mesh for the density of states, spin-polarised): 41 s on 16 vCPUs (AMD EPYC).", "r²SCAN+SOC single point with density of states (16 atoms, 48 k-points, 384-point k-mesh for the density of states): 17 min on 16 vCPUs (AMD EPYC).", "Together these used 6.8 vCPU-hours."]}}